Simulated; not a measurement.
{"film": "amorphous Si₂N₂O", "guest": "Na", "method": "Plane-wave PAW DFT in our DFT code, at Γ, in fixed periodic cells with one added atom of the guest. Many starts were proposed by a learned potential, and r²SCAN found every structure here, with a cutoff of 330 eV, coarse grids and a held total spin. Energies are single points at those structures, with a free spin and the program's search for lower electronic states, in r²SCAN, r²SCAN+rVV10 and PBEsol at 570 eV, and in HSE06 and DD-PBE0 at 510 eV. (The cutoffs are smooth, and the program's warnings quote their upper ends, 10% higher.) Another method may prefer another site, spin or path than r²SCAN's. DD-PBE0 is PBE0 with 1/ε∞ of exact exchange, here 0.3. A full shell with a wide gap was tested for a magnetic state only in r²SCAN. There is no spin–orbit coupling, and no thermal or zero-point term. A cell's highest filled and lowest empty Kohn–Sham levels are given where they lie at the guest, shifted for its images, which can put them outside the gap.", "cells": "The film is modelled by 6 periodic cells, with no surface, which were chosen from 32 for a low energy, a wide gap and few dangling bonds. First the learned potential PET-MAD-S 1.6 quenched 1 from the melt at a median rate of about 60 K/ps, with springs to keep hot anions from pairing; learned NEP potentials quenched 5 from the melt at a median rate of about 4 K/ps and a chosen density, with springs against gas molecules, and the learned PET-MAD-S 1.6 annealed those. r²SCAN, in an earlier build of our DFT code, then aged each by keeping whichever of over 100 local disturbances lowered it, and r²SCAN+rVV10 relaxed it to zero stress. This record uses 3 of them.", "check_against_measurements": "We found no measured energy of solution or charge level to check these against. Ten ions' bonds in silica, two silicate glasses and As₂Se₃ were a mean of 3.7% from those in X-ray absorption, and mostly too long, which missed our mark of 3%. The measured ions have compensating charges nearby, which these lack, and six are in a glass of another composition.", "known_errors": "Cells scatter by a median 0.14 eV, and in 10 trials another seed's first search moved the stablest energy by a mean of 0.15 eV (each about 6% of a typical one), and at worst by 0.65 eV. In cells four times as large, 9 energies at charge +1 moved by a mean of 0.02 eV (about 1%), 16 at +2 by 0.10 eV (2%), and 10 at higher charges by 0.25 eV (5%), and at worst by 0.53 eV. About a tenth of charged sites have a potential that is centred away from the guest, and can be further off. VASP's r²SCAN, at the same structures, differed from 21 energies of solution by a mean of 0.04 eV (1.5%). A search twice as hard found a site over 0.1 eV lower for 16 of 81 charges, and ended that much higher for 3. Real films have rarer and deeper sites, and other defects, than a few small cells do, and their density may differ.", "film_alone": {"atoms_in_a_cell": {"N": 44, "O": 22, "Si": 44}, "density_g_per_cm3": 2.84, "r²SCAN_permittivity_at_Γ_as_a_median_of_three_cells": {"static": 6.3, "optical": 3.3}, "gap_at_Γ_eV": {"r²SCAN": 3.74, "r²SCAN+rVV10": 3.68, "PBEsol": 3.19, "HSE06": 4.68, "DD-PBE0": 5.89}, "flaws_summed_over_these_cells": {"O with 3 bonds": 1, "Si with 5 bonds": 1, "N with 4 bonds": 1, "N with 2 bonds": 1}}, "definitions": "An energy of solution is that of moving one atom from its own crystal (bcc Na, relaxed in each semilocal method on a dense mesh), or from the vacuum, to the lowest site found in a cell. Any electrons go to or from the middle of that method's gap. A real contact sets another Fermi level, and each eV higher adds the charge × 1 eV, so a negative energy needn't mean that the metal dissolves. A charge is the whole cell's, and needn't be the guest's oxidation state. Its images are corrected by Kumagai and Oba's scheme. Charges from 0 to +1 were tried. A learned potential relaxed over 100 starts in a cell, in its voids and its bonds, and at each charge r²SCAN relaxed the lowest few and some others. The guest replaces no atom, so a slow reaction with the film could end lower. A charge has values only if r²SCAN leaves no loose electron, hole or spin in the film in at least half of the cells, though the film's own bonds may take up or give a pair of electrons. A level under 0 or over the gap lies in a band. Two of the film's atoms count as bonded up to 0.33 Å over their covalent radii's sum, unless both are Si, Ge, B or P and they share two or more N, O or C neighbours. A bond is listed as broken or made only if their distance also changes by over 0.5 Å, and a metal's contacts with metals, Si or Ge aren't listed.", "stablest_charge_at_mid-gap": {"r²SCAN": "+1", "r²SCAN+rVV10": "+1", "PBEsol": "+1", "HSE06": "+1", "DD-PBE0": "+1"}, "its_mean_energy_of_solution_eV": {"from_its_crystal": {"r²SCAN": -1.35, "r²SCAN+rVV10": -1.51, "PBEsol": -1.36}, "from_the_free_atom": {"r²SCAN": -2.43, "r²SCAN+rVV10": -2.65, "PBEsol": -2.52, "HSE06": -2.39, "DD-PBE0": -2.44}}, "references'_moments_μB": {"the_free_atom": 1.0}, "methods_agree_on": {"the_sign_from_its_crystal": true, "the_sign_from_the_free_atom": true}, "by_charge": {"+1": {"mean_from_its_crystal_eV": {"r²SCAN": -1.35, "r²SCAN+rVV10": -1.51, "PBEsol": -1.36}, "mean_from_the_free_atom_eV": {"r²SCAN": -2.43, "r²SCAN+rVV10": -2.65, "PBEsol": -2.52, "HSE06": -2.39, "DD-PBE0": -2.44}, "r²SCAN_lowest_sites": {"cell 1": {"from_its_crystal_eV": -1.54, "charge_correction_in_that_eV": 0.31, "film's_bonds_changed": "none", "neighbours_Å": "O 2.25, O 2.32, O 2.57, O 2.70", "guest's_Bader_charge_e": 0.91, "cell's_moment_μB": 0, "atoms_within_3.6_Å_of_the_guest_xyz": "O -0.36 2.22 -0.11; O 0.30 -2.25 -0.46; O 1.77 0.41 -1.82; O -1.46 1.08 2.00; N -2.92 -0.50 -0.92; N 1.88 2.23 1.35; Si -1.17 -2.91 -0.89; Si 0.40 3.07 1.09; N 3.27 -0.05 0.60; Si 3.23 0.60 -1.01; Si -1.31 3.03 -1.17"}, "cell 2": {"from_its_crystal_eV": -1.81, "charge_correction_in_that_eV": 0.3, "film's_bonds_changed": "none", "neighbours_Å": "O 2.25, N 2.53, O 2.53, O 2.55", "guest's_Bader_charge_e": 0.91, "cell's_moment_μB": 0, "atoms_within_3.6_Å_of_the_guest_xyz": "O 0.50 -0.77 -2.05; N -1.51 2.01 -0.29; O 0.27 -2.28 1.07; O 1.71 1.77 0.64; N 2.64 -1.49 -0.45; N -0.12 1.93 2.38; N 2.25 1.08 -1.86; Si 1.95 -2.28 0.89; Si 2.33 -0.75 -2.00; Si -1.30 2.62 1.33; Si -3.04 1.26 -0.77; O 2.37 -1.26 2.07; N -3.25 -0.37 -1.17; Si 2.82 1.97 -0.53"}, "cell 3": {"from_its_crystal_eV": -0.72, "charge_correction_in_that_eV": 0.26, "film's_bonds_changed": {"broken": {"Si–N": 2}, "made": {"Si–N": 2}}, "neighbours_Å": "N 2.35, N 2.36, N 2.37, N 2.67, N 2.77", "guest's_Bader_charge_e": 0.87, "cell's_moment_μB": 0, "highest_filled_level": {"over_the_film's_valence_edge_eV": -0.94, "share_on_the_guest": 0.0}, "atoms_within_3.6_Å_of_the_guest_xyz": "N 1.14 -0.82 -1.89; N -0.81 1.00 1.98; N 0.95 2.10 -0.57; N -2.60 0.50 -0.30; N 0.61 -1.47 2.27; Si -2.41 0.89 1.42; Si 2.76 -0.77 -1.16; Si -0.05 -0.10 3.09; Si -2.18 1.74 -1.48; N -0.92 1.35 -2.72; Si 0.45 0.28 -3.13; Si 1.65 -2.42 1.23; N 2.87 -1.31 0.56; Si 2.54 2.00 -0.20; O 1.24 -3.05 -0.20; Si 0.08 3.38 -0.02; O 2.74 1.45 1.39; N -1.61 3.14 -0.52"}}}}, "charges_with_no_value": {"0": "In r²SCAN much of the spin lies in the film, away from the guest, in most or all of the cells."}, "doubts": ["Some of these results are doubtful; see the notes after them."], "notes_on_the_results": {"doubts": ["At charge +1 in cell 3, the guest binds to or undoes a flaw of the cell's own (N with 2 bonds), which may hold some of the charge, and may be rarer in a real film."]}, "run_times": ["the guest's starting places, by geometry alone, 3 runs: 7 to 8 s each on 4 vCPUs (AMD EPYC).", "relaxations with a learned potential, and not DFT, 12 runs (111 atoms): 6 to 34 s each on one shared H100.", "relaxations at each charge, in r²SCAN at the searches' cutoff, in our DFT code, 3 runs (111 atoms): 502 to 731 s each on 8 vCPUs (AMD EPYC).", "single points in r²SCAN, then r²SCAN+rVV10, then PBEsol, with the search for lower states, in our DFT code, 6 runs (110 to 111 atoms): 54 to 88 s each on 8 vCPUs (AMD EPYC, Intel Xeon).", "single points in HSE06, then DD-PBE0, with the search for lower states, in our DFT code, 6 runs (110 to 111 atoms): 12 to 27 s each on one H200.", "relaxations of the film with the guest taken out, in r²SCAN at the searches' cutoff, in our DFT code, 3 runs (110 atoms): 55 to 89 s each on 4 vCPUs (AMD EPYC, Intel Xeon).", "single points in r²SCAN, with the search for lower states, in our DFT code (110 atoms): 45 s on 8 vCPUs (AMD EPYC).", "the free atom in r²SCAN, in our DFT code (1 atoms): 24 s on 8 vCPUs (AMD EPYC).", "the free atom in r²SCAN+rVV10, in our DFT code (1 atoms): 30 s on 8 vCPUs (AMD EPYC).", "the free atom in PBEsol, in our DFT code (1 atoms): 10 s on 8 vCPUs (AMD EPYC).", "the free atom in HSE06, in our DFT code (1 atoms): 23 s on 8 vCPUs (AMD EPYC).", "the free atom in DD-PBE0, in our DFT code (1 atoms): 21 s on 8 vCPUs (AMD EPYC).", "the guest's own crystal, relaxed in r²SCAN, in our DFT code (1 atoms): 10 s on 8 vCPUs (AMD EPYC).", "the guest's own crystal, relaxed in r²SCAN+rVV10, in our DFT code (1 atoms): 10 s on 8 vCPUs (AMD EPYC).", "the guest's own crystal, relaxed in PBEsol, in our DFT code (1 atoms): 8 s on 8 vCPUs (AMD EPYC)."]}